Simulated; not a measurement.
{"formula": "TlSn2Cl5", "space_group": "I4/mcm", "property": "lattice thermal conductivity", "of": {"temperature_K": 600}, "method": {"name": "the phonons' Boltzmann equation with three-phonon, four-phonon and isotope scattering, and wave-like tunnelling between branches, on forces from r²SCAN+rVV10", "program": "The DFT code, phono3py 4.13 and FourPhonon 1.3, with our own scripts for the force constants", "known_error": "In our tests near 300 K, some in PBEsol, crystals that were too anharmonic for this method or had imaginary modes came out at 0.3 to 4 times the measured value."}, "notes": ["The crystal is taken as perfectly ordered, and any mixing of its elements on one kind of site, as in a solid solution, would usually lower the conductivity, and greatly if their masses differ widely.", "An element's sites are numbered in the order in which the structure lists them.", "Wavevectors q are in the reciprocal axes of the conventional cell.", "The vibrations are calculated without spin–orbit coupling, which can shift them with such heavy atoms.", "The remaining notes are on the crystal's structure and ground state.", "Without spin–orbit coupling, the gap in r²SCAN+rVV10 of a halide of Tl or Pb is typically about 10% too narrow."], "caution": "Some of these results are doubtful; see the notes after them.", "structure": {"cell": {"a": 7.959, "c": 13.709}, "sites": [["Tl", "4a", 0, 0, 0.25], ["Sn", "8h", 0.1744, 0.6744, 0], ["Cl", "4c", 0, 0, 0], ["Cl", "16l", 0.1652, 0.6652, 0.3635]], "relaxed_in": "r²SCAN+rVV10", "starting_structure": "a calculated one, made by putting other elements into a structure from the Materials Project or the Crystallography Open Database and relaxing it with the learned potential PET-OMat"}, "values": {"conductivity_W_per_m_K": null}, "ground_state": {"method": "r²SCAN+rVV10", "program": "dft", "energy_above_hull_meV_per_atom": 0, "magnetic_order": "none"}, "notes_on_the_results": {"notes": ["The conductivity isn't settled, since in displacements as large as thermal motion's at 600 K the cubic forces are 34.1% of the harmonic ones, and we trust force constants of the lattice at rest only up to 30%. The fitted force constants give no imaginary phonon.", "Its phonons' widths are on average 55.6% of their frequencies, counting none as over 100%, where we trust this perturbation theory only up to 8%. Without four-phonon scattering, whose calculated rates are unsure once they are so high, the mean width would be 26.0%. The solution itself came to 0.31 W/(m K), as a mean over directions. That and the figures below may be far off, and count as no values. In our tests, crystals that were too anharmonic mostly came out at 0.4 to 0.9 times their measured conductivities, but CuI at 4 times. The force constants were fitted to the forces in 68 randomly displaced supercells, with Born charges found by perturbation theory with r²SCAN.", "By direction, the solution came to 0.34 W/(m K) in the plane of a and b, and 0.25 along c.", "The heat capacity is 1.51 MJ/(m³ K). In displacements as large as classical thermal motion's, the cubic forces are 34% of the harmonic ones. The strongest bonds set that figure, which says little of a loosely held atom. Over all the modes, most of which carry little heat, the phonons' widths are on average 55.6% of their frequencies, and would be 26.0% without four-phonon scattering. Four-phonon collisions make 47% of the scattering of those that carry the heat.", "Half of the heat is carried by phonons below 79 cm⁻¹, and nine tenths below 221, in a spectrum that reaches 262. Half is carried by free paths of over 0.18 nm, in modes that hold 6.5% of the heat capacity. Half is carried by phonons that are faster than 1.1 km/s, and half by those that live longer than 0.17 ps. These medians follow whichever modes still carry the heat, so more scattering can raise them.", "By frequency, in steps of 25 cm⁻¹ from zero, the shares of the heat are 28, 11, 9, 12, 8, 5, 6, 2, 10 and 7%, with 1% above 250. By branch, counted from the lowest at each wavevector, the first 6 carry 5, 11, 16, 1, 0 and 1%, and the other 42 together 65%.", "These are the 8 modes with the largest shares of the heat on this mesh of 490 wavevectors, each with its number of equivalent wavevectors, its frequency, speed and lifetime, and their joint share: branch 3 at q = (0, 0, 1/5), ×2, 12 cm⁻¹, 2.4 km/s, 9.0 ps, 8.2%; branch 3 at q = (1/7, 0, 0), ×4, 16 cm⁻¹, 2.5 km/s, 1.1 ps, 3.0%; branch 2 at q = (1/7, 1/7, 0), ×4, 12 cm⁻¹, 1.4 km/s, 2.5 ps, 1.8%; branch 1 at q = (1/7, 0, 1/5), ×8, 10 cm⁻¹, 1.3 km/s, 1.4 ps, 1.6%; branch 3 at q = (1/7, 0, 1/5), ×8, 20 cm⁻¹, 2.4 km/s, 0.34 ps, 1.4%; branch 3 at q = (1/7, 1/7, 0), ×4, 23 cm⁻¹, 2.2 km/s, 0.78 ps, 1.4%; branch 2 at q = (2/7, 1/7, 0), ×8, 19 cm⁻¹, 1.3 km/s, 1.2 ps, 1.1%; branch 2 at q = (2/7, 0, 0), ×4, 17 cm⁻¹, 1.4 km/s, 1.4 ps, 0.8%. The modes nearest Γ also stand for the longer waves that the mesh misses, so their shares, and those of the lowest frequencies, depend on the mesh. The four-phonon rates are sampled at random, so the lifetime and share of a mode that is scattered mostly that way can be far off.", "It would be 19% higher without four-phonon scattering, the same with one isotope of each element, and the same by relaxation times, which treat every collision as resisting the flow. Tunnelling between modes gives 88% of it, or 0.27 W/(m K), which is left out of the shares of the heat above. In grains of 100 nm, whose walls scatter every phonon, it is 0.31 W/(m K), or 100% as much. That includes 0.27 W/(m K) of tunnelling, which was calculated again with the walls' scattering added to the modes' widths. Of the heat in those grains, tunnelling aside, half is carried below 82 cm⁻¹ and nine tenths below 222, and the lowest three branches carry 30%. With tunnelling, the conductivity within such a grain is 0.33 W/(m K) along a, 0.33 along b and 0.25 along c. Tunnelling isn't calculated again for the mean values without four-phonon scattering and with one isotope of each element, but is held at 0.27 W/(m K).", "By the fitted force constants, the lowest optical mode at Γ is 24 cm⁻¹, moving the atoms mostly perpendicular to c, with 60% of its kinetic energy on Sn, 29% on Cl (15% on Cl2 and 14% on Cl1) and 11% on Tl; and the lowest mode of the waves that double the cell, at q = (1/2, 1/2, 0), is 18 cm⁻¹, moving the atoms mostly perpendicular to c, with 64% of its kinetic energy on Sn and 33% on Tl. Under 40 cm⁻¹ the fit can be off by tens of cm⁻¹, and can hide a weak instability. A mode can be low because its atoms are heavy, so these shares needn't show which atom is held most loosely.", "At 600 K its phonons are strongly damped. Heat then also shifts their frequencies, which is left out, and can change the value by a third or more.", "A separate calculation of its harmonic spectrum, by frozen waves, found no imaginary mode at its own wavevectors."]}, "run_times": {"this_property": ["Drawing of randomly displaced supercells: 1 s on 4 vCPUs (Intel Xeon).", "r²SCAN+rVV10 single point, 72 runs: from 7 s (48 atoms, 4 k-points) to 42 s (80 atoms, 4 k-points) on 16 vCPUs, summing to 20 min.", "r²SCAN DFPT permittivity and Born charges with their ground state (16 atoms, 3×3×3 k-mesh, further k-points of its own for the field's response): 24 s on 16 vCPUs (Intel Xeon).", "phono3py and FourPhonon, phonon Boltzmann transport with three-phonon scattering and randomly sampled four-phonon processes, after a fit of force constants to given forces (16 atoms, 490 three-phonon q-points): 4.4 min on 16 vCPUs (AMD EPYC).", "Together these used 6.7 vCPU-hours."]}}